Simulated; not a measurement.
{"formula": "CeSF", "space_group": "P4/nmm", "property": "lattice thermal conductivity", "of": {"temperature_K": 300}, "method": {"name": "the phonons' Boltzmann equation with three-phonon, four-phonon and isotope scattering but none by spins, and wave-like tunnelling between branches, on forces from r²SCAN", "program": "The DFT code, phono3py 4.13 and FourPhonon 1.3, with our own scripts for the force constants", "known_error": "In our test of r²SCAN near 300 K on 44 crystals that are bonded in three dimensions, it lay typically 13% above single crystals' measured values and 50% above polycrystals', and one in ten was off by a factor of 2. None of those was a metal or a magnet, or held hydrogen."}, "notes": ["The conductivity is a mean over directions, for the perfect lattice as it is at 0 K, whether or not that survives to this temperature.", "The force constants were fitted to the forces in 108 randomly displaced supercells, without the long-range forces of Born charges, for which the crystal's gap in r²SCAN is too narrow.", "The forces are those of the ferromagnetic state that was calculated, at 0 K. Heat that the spins carry is left out, and so is their scattering of phonons. That scattering would lower the lattice's part, above all where the spins are disordered. In our test at 300 K, MnF₂, MnO and MnTe, and NiO and Fe₂O₃ with a U, came out at 0.7 to 1.4 times their measured conductivities, but Cr₂O₃ at 3.4 times.", "The strongest bonds set the cubic forces' share, which says little of a loosely held atom.", "The carriers' medians are weighted by the heat that each mode carries, and that of the free path needn't be the product of the other two. These medians follow whichever modes still carry the heat, so more scattering can raise them.", "Branches are counted from the lowest at each wavevector.", "The phonons' mesh has 2,025 wavevectors, and a listed mode's share of the heat is that of all its equivalent wavevectors together. The modes nearest Γ also stand for the longer waves that the mesh misses, so their shares, and those of the lowest frequencies, depend on the mesh.", "Tunnelling between branches is in the conductivity, and is left out of the shares of the heat and of the medians.", "The heat capacity and the diffusivity too are the vibrations' alone.", "Wavevectors q are in the reciprocal axes of the conventional cell.", "The remaining notes are on the crystal's structure and ground state.", "r²SCAN leaves the 4f electron of trivalent Ce at the Fermi level, which can make an insulator a metal. A partly filled 4f shell has several states in r²SCAN, and a calculation can end in one that is up to 0.1 eV per atom above the lowest.", "Beside the open 4f shell of trivalent Ce, Eu or Yb, the gap in r²SCAN usually opens at the 4f levels, and was 4 to 8 times too narrow in our tests on five oxides.", "r²SCAN can choose the wrong magnetic order, or give one to a crystal that really has none."], "caution": "Some of these results are doubtful; see the notes after them.", "structure": {"origin_choice": 2, "cell": {"a": 3.993, "c": 6.96}, "sites": [["Ce", "2c", 0.25, 0.25, 0.2303], ["S", "2c", 0.25, 0.25, 0.6501], ["F", "2a", 0.75, 0.25, 0]], "relaxed_in": "r²SCAN", "starting_structure": "a measured one from the Crystallography Open Database"}, "values": {"conductivity_W_per_m_K": 4.7, "conductivity_by_axis_W_per_m_K": {"a": 4.9, "b": 4.9, "c": 4.3}, "isotopically_pure_conductivity_W_per_m_K": 4.7, "conductivity_in_100_nm_grains_W_per_m_K": 3.5, "conductivity_by_axis_within_one_100_nm_grain_W_per_m_K": {"a": 3.6, "b": 3.6, "c": 3.1}, "frequency_below_which_heat_is_carried_in_100_nm_grains_cm-1": {"50%": 82, "90%": 217}, "percent_of_heat_by_the_lowest_three_branches_in_100_nm_grains": 61, "lattice_thermal_diffusivity_mm2_per_s": 2.3, "isochoric_heat_capacity_MJ_per_m3_K": 2.06, "heat_carriers": {"median_free_path_nm": 20, "median_speed_km_per_s": 2.6, "median_lifetime_ps": 7.2, "percent_of_heat_capacity_that_carries_half_the_heat": 1.9}, "frequency_below_which_heat_is_carried_cm-1": {"50%": 66, "90%": 192}, "percent_of_heat_by_frequency_cm-1": {"0 to 25": 10, "25 to 50": 23, "50 to 75": 23, "75 to 100": 15, "100 to 125": 9, "125 to 150": 5, "150 to 175": 3, "175 to 200": 2, "200 to 225": 2, "225 to 250": 3, "over 250": 4}, "percent_of_heat_by_branch": {"1": 21, "2": 20, "3": 28, "4": 8, "5": 7, "6": 2, "7 to 18": 12}, "modes_that_carry_the_most_heat": [{"branch": 3, "at": "q = (1/15, 0, 0)", "equivalent_wavevectors": 4, "frequency_cm-1": 29, "speed_km_per_s": 5.2, "lifetime_ps": 56, "percent_of_heat": 4.6}, {"branch": 3, "at": "q = (1/15, 0, 1/9)", "equivalent_wavevectors": 8, "frequency_cm-1": 41, "speed_km_per_s": 5.2, "lifetime_ps": 23, "percent_of_heat": 3.2}, {"branch": 3, "at": "q = (0, 0, 1/9)", "equivalent_wavevectors": 2, "frequency_cm-1": 27, "speed_km_per_s": 5.0, "lifetime_ps": 66, "percent_of_heat": 2.4}, {"branch": 3, "at": "q = (1/15, 1/15, 1/9)", "equivalent_wavevectors": 8, "frequency_cm-1": 51, "speed_km_per_s": 5.1, "lifetime_ps": 19, "percent_of_heat": 2.2}, {"branch": 1, "at": "q = (1/15, 0, 1/9)", "equivalent_wavevectors": 8, "frequency_cm-1": 18, "speed_km_per_s": 2.5, "lifetime_ps": 66, "percent_of_heat": 2.1}, {"branch": 3, "at": "q = (1/15, 1/15, 0)", "equivalent_wavevectors": 4, "frequency_cm-1": 42, "speed_km_per_s": 5.1, "lifetime_ps": 25, "percent_of_heat": 1.7}, {"branch": 3, "at": "q = (2/15, 1/15, 1/9)", "equivalent_wavevectors": 16, "frequency_cm-1": 70, "speed_km_per_s": 4.7, "lifetime_ps": 9.2, "percent_of_heat": 1.6}, {"branch": 1, "at": "q = (1/15, 0, 0)", "equivalent_wavevectors": 4, "frequency_cm-1": 16, "speed_km_per_s": 2.9, "lifetime_ps": 56, "percent_of_heat": 1.4}], "heat_capacity_weighted_anharmonic_linewidth_percent_of_frequency": 2.3, "cubic_forces_at_classical_thermal_displacements_percent_of_harmonic": 15, "four_phonon_percent_of_heat_carrying_phonons_scattering": 5, "tunnelling_percent_of_conductivity": 4}, "ground_state": {"method": "r²SCAN", "program": "dft", "energy_above_hull_meV_per_atom": 0, "magnetic_order": "ferromagnetic", "kind_of_order_is_decided_in_this_method": false}, "notes_on_the_results": {"notes": ["The conductivity would be 6% higher without four-phonon scattering, and 1% lower in the relaxation-time approximation.", "Our own correction for the longest sound waves, which phono3py's mesh samples poorly, gives 9% of the conductivity.", "The grains' walls are taken to scatter every phonon. The conductivity in grains includes 0.18 W/(m K) of tunnelling, which was calculated again with the walls' scattering added to the modes' widths. The values by axis within one grain include tunnelling.", "Tunnelling isn't calculated again for the mean values without four-phonon scattering and with one isotope of each element, but is held at 0.17 W/(m K).", "By the fitted force constants, the lowest optical mode at Γ is 85 cm⁻¹, moving the atoms mostly perpendicular to c, with 96% of its kinetic energy on Ce; and the lowest mode of the waves that double the cell, at Z, is 59 cm⁻¹, moving the atoms mostly perpendicular to c, with 85% of its kinetic energy on Ce. A mode can be low because its atoms are heavy, so these shares needn't show which atom is held most loosely.", "The fitted force constants give no imaginary phonon.", "Its harmonic spectrum, by frozen waves, isn't settled, since shifts of the atoms by about 0.003 Å changed the energy or the moments by more than harmonic forces allow. So its stability isn't known, and the same may have spoilt the numbers here.", "The remaining notes are on the crystal's structure and ground state.", "The magnetic order is undecided, since the lowest states are too close to rank with confidence.", "The gap depends on the order: in r²SCAN and on the same k-points, another state, with opposed spins and no net moment, has a gap that is 0.11 eV wider.", "A distortion to a lower symmetry strains the crystal by up to 0.3%, which is averaged out in the structure that is given."]}, "run_times": {"this_property": ["Drawing of randomly displaced supercells: 1 s on 4 vCPUs (Intel Xeon).", "r²SCAN single point, 112 runs (spin-polarised): from 22 s (18 atoms, 45 k-points) to 2.5 min (30 atoms, 80 k-points) on 16 vCPUs (AMD EPYC), summing to 86 min.", "phono3py and FourPhonon, phonon Boltzmann transport with three-phonon scattering and randomly sampled four-phonon processes, after a fit of force constants to given forces (6 atoms, 2,025 three-phonon q-points): 3.8 min on 16 vCPUs (AMD EPYC).", "Together these used 24 vCPU-hours."]}}